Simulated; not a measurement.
{"formula": "TaV2Al", "space_group": "P4/mmm", "property": "Bader charges", "method": {"name": "r²SCAN, with Bader's analysis of the density", "program": "our DFT code", "known_error": "In our tests on over 100 crystals, our DFT code's and VASP's mean charges of an element differed by 0.01 e in the median, and by about 0.3 e at most, in perchlorates, where our DFT code's match a calculation with all the electrons."}, "notes": ["A Bader charge is not an oxidation state: in a salt it's usually smaller, and in an alloy it also counts how the atoms share the space.", "Our own script averages the atoms' charges, and gives any maximum of the density on a bond between two like atoms of a non-metal or metalloid to those atoms.", "Electrons between the atoms, as in an electride, count as an atom's unless the density has a maximum there.", "The values leave out spin–orbit coupling.", "The remaining notes are on the crystal's structure and ground state.", "r²SCAN can give a metal moments that are too large, or that the real one lacks, and can choose the wrong order.", "r²SCAN's large moments on V made several metals' volumes over 5% too large in our tests."], "structure": {"cell": {"a": 4.351, "c": 3.27}, "sites": [["Ta", "1a", 0, 0, 0], ["V", "2e", 0, 0.5, 0.5], ["Al", "1c", 0.5, 0.5, 0]], "relaxed_in": "r²SCAN", "starting_structure": "a calculated one from the Alexandria database"}, "values": {"mean_charges_e": {"Ta": -0.35, "V": 0.23, "Al": -0.1}, "mean_basin_volumes_Å3": {"Ta": 19.7, "V": 13.6, "Al": 14.9}}, "ground_state": {"method": "r²SCAN", "program": "our DFT code", "energy_above_hull_meV_per_atom": 69, "magnetic_order": "antiferromagnetic"}, "notes_on_the_results": {"notes": ["The remaining notes are on the crystal's structure and ground state.", "The crystal lies 69 meV per atom above another structure of this formula, one built by analogy with a form of Mn₂TaAl, in space group Fm-3m."]}, "run_times": {"this_property": ["Our DFT code, r²SCAN single point with Bader charges (8 atoms, 720 k-points, spin-polarised): 51 s on 4 vCPUs (AMD EPYC)."]}}